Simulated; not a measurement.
{"formula": "Au6InO8Cl", "space_group": "Fm-3m", "property": "electric field gradients and quadrupole couplings", "method": {"name": "r²SCAN", "program": "dft", "known_error": "These runs use's own PAW data, which differ from the ground state's."}, "notes": ["The gradients are for atoms at rest. Vzz is the tensor's principal value of largest size. A coupling is the size of eQVzz/h, for the isotope's tabulated quadrupole moment Q (Stone, IAEA, INDC(NDS)-0833, 2021).", "Spin–orbit coupling is left out, which can move the gradients at and beside Au and In. In our tests it moved some heavy elements' by next to nothing, and Bi's in Bi₂Se₃ by over half."], "caution": "Some of these results are doubtful; see the notes after them.", "values": {"sites": {"Au": {"Vzz_1e21_V_per_m2": 14.4, "asymmetry": 0.49, "Vzz_axis": "along ⟨110⟩", "isotope": "197Au", "quadrupole_coupling_size_MHz": 190, "highest_NQR_line_MHz": 98.6}, "In": {"Vzz_1e21_V_per_m2": 0.0}, "O": {"Vzz_1e21_V_per_m2": -9.18, "asymmetry": 0.0, "isotope": "17O", "quadrupole_coupling_size_MHz": 5.68, "highest_NQR_line_MHz": 1.7}, "Cl": {"Vzz_1e21_V_per_m2": 0.0}}}, "structure": {"cell": {"a": 9.898}, "sites": [["Au", "24d", 0, 0.25, 0.25], ["In", "4a", 0, 0, 0], ["O", "32f", 0.137, 0.137, 0.137], ["Cl", "4b", 0.5, 0.5, 0.5]], "relaxed_in": "r²SCAN", "starting_structure": "a calculated one, made by putting other elements into a structure from the Materials Project or the Crystallography Open Database and relaxing it with the learned potential PET-OMat"}, "ground_state": {"method": "r²SCAN", "program": "dft", "energy_above_hull_meV_per_atom": 91, "magnetic_order": "none"}, "notes_on_the_results": {"notes": ["By Löwdin's projections in the DFT code, Au's d orbitals hold 9.21 electrons, and dxy + dx²−y² − (dxz + dyz)/2 − dz² is −0.50, with z along the axis of Vzz. These counts move charge from anions to cations, so they compare only between sites with like neighbours, and to about 0.03 electron. A positive imbalance makes Vzz more positive, but uneven p orbitals, which aren't counted, often outweigh it.", "The gradient at Au is less sure than the known error says. Those of linear gold(I) were 11 to 38% too small, and those of square-planar gold(III) up to 1.9 mm/s off, most of all where the measured one is near zero.", "At O, a coarser mesh of k-points may change the gradient by up to a quarter, or by 0.04 × 10²¹ V/m² where it is small.", "The remaining notes are on the crystal's structure and ground state.", "Spin–orbit coupling takes the ground state's density of states at the Fermi level from 0.43 to 0.27 per eV per atom."]}, "run_times": {"this_property": ["r²SCAN single point with electric field gradients (16 atoms, 9×9×9 k-mesh): 40 s on 4 vCPUs (Intel Xeon).", "r²SCAN single point with electric field gradients on a coarser k-mesh as a check (16 atoms, 7×7×7 k-mesh): 27 s on 4 vCPUs (Intel Xeon).", "r²SCAN single point (16 atoms, 7×7×7 k-mesh): 13 s on 4 vCPUs (Intel Xeon).", "Together these used 5.3 vCPU-minutes."]}}